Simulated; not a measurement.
{"formula": "Ni3Si", "space_group": "Pm-3m", "property": "surface energy and work function", "of": {"face": "(1 1 1)", "termination": "Ni3Si, with Ni3Si at 2.00 Å beneath it as cut"}, "method": {"name": "r²SCAN on a slab", "program": "dft", "known_error": "In our r²SCAN tests, work functions were 0.2 eV too low on average and up to 0.7 (37 faces of 16 crystals), and five elements' mean surface energies within 21% of measurement; compounds' are untested."}, "notes": ["The slab has no spin, so any moment that Ni would take up at the face is left out.", "The surface stress is rough: in our test on one face of a metal, it went from 0.8 to 1.9 N/m with the mesh and the thickness.", "The cut breaks 28.9 Ni–Ni (2.45 Å) and 28.9 Ni–Si (2.45 Å) bonds per nm², for the two new faces together.", "The slab is bare and stoichiometric. A learned potential (PET-OMat) chose its cut and starting positions, from which r²SCAN relaxed it. A reconstruction may have been missed, and no other thickness was tried."], "caution": "The crystal's structure or ground state is in some doubt; see the notes after the results.", "structure": {"cell": {"a": 3.464}, "sites": [["Ni", "3c", 0, 0.5, 0.5], ["Si", "1a", 0, 0, 0]], "relaxed_in": "r²SCAN", "starting_structure": "a calculated one from the Materials Project", "slab": {"atoms": 28, "thickness_A": 14.0, "surface_cell": {"a": 4.9, "b": 4.9, "gamma": 60.0}}}, "values": {"surface_energy_J_per_m2": 2.17, "work_function_eV": 5.08, "tensile_surface_stress_averaged_over_directions_N_per_m": 3.3, "outer_atoms_move_out_from_slab_middle_A": {"Ni": -0.02, "Si": -0.01}}, "ground_state": {"method": "r²SCAN", "program": "dft", "energy_above_hull_meV_per_atom": 0, "magnetic_order": "none"}, "notes_on_the_results": {"notes": ["The remaining notes are on the crystal's structure and ground state.", "Learned potentials relaxed some other structures of this formula and put them higher, and DFT didn't calculate them, so one may still be lower."]}, "run_times": {"this_property": ["The learned potential PET-OMat, screening and relaxations of candidate slabs, 3 runs (at most 112 atoms): from 29 s (1 face) to 73 s (8 faces) on 16 vCPUs, summing to 2.3 min.", "r²SCAN relaxation in a fixed cell, 5 runs (cell with vacuum): from 45 s (28 atoms, 64 k-points, 4 steps) to 7.8 min (48 atoms, 48 k-points, 5 steps) on 16 vCPUs (AMD EPYC), summing to 17 min.", "r²SCAN single point, 5 runs (cell with vacuum): from 20 s (28 atoms, 144 k-points) to 4.2 min (48 atoms, 96 k-points) on 16 vCPUs, summing to 8.4 min.", "r²SCAN single point, 4 runs: from 22 s (4 atoms, 4,864 k-points) to 2.6 min (8 atoms, 2,592 k-points) on 4 vCPUs (AMD EPYC), summing to 4.4 min.", "Together these used 7.5 vCPU-hours.", "These runs were for 5 cuts of its faces together."]}}